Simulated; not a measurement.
{"formula": "RbMgPO4", "space_group": "Pna2_1", "property": "spin–orbit splittings at the band edges", "method": {"name": "r²SCAN with spin–orbit coupling", "program": "dft", "known_error": "In our tests on 11 semiconductors with no atom heavier than tellurium, r²SCAN's split-off energies were typically 5% under the measured ones (in Carrier and Wei, arXiv:cond-mat/0403409), while its gaps are usually too narrow, and its spin splittings have had only one test against measurement (Sakano et al., arXiv:1205.3005)."}, "notes": ["The bands, and so the gap, were made self-consistent with spin–orbit coupling, with no atom moved.", "The remaining notes are on the crystal's structure and ground state.", "The gap in r²SCAN is typically 20 to 30% too narrow, by our tests."], "structure": {"cell": {"a": 8.83, "b": 9.331, "c": 5.402}, "sites": [["Rb", "4a", 0.0032, 0.2172, 0], ["Mg", "4a", 0.1858, 0.5805, 0.0164], ["P", "4a", 0.2031, 0.4156, 0.5168], ["O", "4a", 0.0299, 0.4172, 0.5106], ["O", "4a", 0.235, 0.9417, 0.7533], ["O", "4a", 0.2431, 0.77, 0.1168], ["O", "4a", 0.2383, 0.0348, 0.1903]], "relaxed_in": "r²SCAN", "starting_structure": "a calculated one from the Materials Project"}, "values": {"r²SCAN_gap_without_the_coupling_eV": 5.22, "r²SCAN_gap_with_the_coupling_eV": 5.22, "valence_top_at": "Γ", "conduction_bottom_at": "Γ", "valence_spin_splitting_meV": 0, "valence_spin_splitting_coefficient_α_eV_Å": "under 0.05", "conduction_spin_splitting_meV": 0, "conduction_spin_splitting_coefficient_α_eV_Å": "under 0.05"}, "ground_state": {"method": "r²SCAN", "program": "dft", "energy_above_hull_meV_per_atom": 0, "magnetic_order": "none"}, "notes_on_the_results": {"notes": ["Without the coupling, neither edge is a threefold level that lies clear of the other bands, so no split-off energy is given.", "Spins at the valence edge: the band's two branches lie within 1 meV of each other. Near Γ they have no splitting that is linear in k, or one with a coefficient under 0.05 eV Å. The fit gives about 0.011, which is too small to be resolved here.", "Spins at the conduction edge: the band's two branches lie within 1 meV of each other. Near Γ they have no splitting that is linear in k, or one with a coefficient under 0.05 eV Å."]}, "run_times": {"this_property": ["r²SCAN+SOC single point with band energies (28 atoms, 24 k-points, with a search for the band edges over many further k-points): 2.3 min on 16 vCPUs (AMD EPYC)."]}}